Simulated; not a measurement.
{"formula": "TiP4O12", "space_group": "C2/c", "property": "spin–orbit splittings at the band edges", "method": {"name": "r²SCAN with spin–orbit coupling", "program": "dft", "known_error": "In our tests on 11 semiconductors with no atom heavier than tellurium, r²SCAN's split-off energies were typically 5% under the measured ones (in Carrier and Wei, arXiv:cond-mat/0403409), while its gaps are usually too narrow, and its spin splittings have had only one test against measurement (Sakano et al., arXiv:1205.3005)."}, "notes": ["The bands, and so the gap, were made self-consistent with spin–orbit coupling, with no atom moved.", "The crystal has an inversion, which with time reversal keeps every level twofold, so no band's spins are split.", "Coordinates of k are in the reciprocal axes of the conventional cell.", "The remaining notes are on the crystal's structure and ground state.", "The gap in r²SCAN is typically 20 to 30% too narrow, by our tests."], "caution": "The crystal's structure or ground state is in some doubt; see the notes after the results.", "values": {"r²SCAN_gap_without_the_coupling_eV": 2.91, "r²SCAN_gap_with_the_coupling_eV": 2.91, "valence_top_at": "zone-boundary point k = (1, 0, 0)", "conduction_bottom_at": "zone-boundary point k = (0.5, 0.5, 0)", "valence_spin_splitting_meV": 0, "valence_spin_splitting_coefficient_α_eV_Å": 0, "conduction_spin_splitting_meV": 0, "conduction_spin_splitting_coefficient_α_eV_Å": 0}, "structure": {"cell": {"a": 11.85, "b": 8.28, "c": 10.081, "beta": 119.85}, "sites": [["Ti", "4e", 0, 0.0497, 0.25], ["P", "8f", 0.0015, 0.258, 0.9749], ["P", "8f", 0.2004, 0.4863, 0.1915], ["O", "8f", 0.0257, 0.2142, 0.3991], ["O", "8f", 0.0328, 0.1207, 0.9029], ["O", "8f", 0.1134, 0.3536, 0.657], ["O", "8f", 0.118, 0.3826, 0.0366], ["O", "8f", 0.1811, 0.0393, 0.317], ["O", "8f", 0.2175, 0.4082, 0.3294]], "relaxed_in": "r²SCAN", "starting_structure": "a calculated one from the Materials Project"}, "ground_state": {"method": "r²SCAN", "program": "dft", "energy_above_hull_meV_per_atom": 23, "magnetic_order": "none"}, "notes_on_the_results": {"notes": ["Without the coupling, neither edge is a threefold level that lies clear of the other bands, so no split-off energy is given.", "The remaining notes are on the crystal's structure and ground state.", "Another structure of this formula, one from the Materials Project in space group Pbcn, lies 5 meV per atom below the crystal."]}, "run_times": {"this_property": ["r²SCAN+SOC single point with band energies (34 atoms, 30 k-points, with a search for the band edges over many further k-points): 28 s on 16 vCPUs (AMD EPYC)."]}}